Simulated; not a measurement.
{"formula": "ZnGa2SiAs4", "space_group": "I-42m", "property": "point defect", "of": {"defect": "interstitial H"}, "method": {"name": "HSE06 supercell at one k-point, with the atoms held where r²SCAN left them after a search in PBEsol, and corrected for its size", "program": "VASP 6.6.1, with our DFT code for the band gap and the permittivities, and pydefect 0.10.1 for the correction", "known_error": "Hydrogen's levels were 0.09 eV from measured ones on average in eight semiconductors."}, "notes": ["Charges from +1 to −1 were calculated, in a supercell of 48 atoms whose images lie 10.5 Å apart. There, at one mean-value k-point, away from Γ, VASP relaxed ten defect structures with PBEsol, and then, with r²SCAN, the best at each charge that the defect held. A relaxation stops, often at its first step in the second functional, once it is predicted to gain under 4 meV more in the first or 8 meV in the second, and that gain is counted. One that runs out of steps may have up to 50 meV left. The size correction (after Kumagai and Oba) uses a static permittivity of 13.1.", "Only its likeliest places were calculated, so a lower one may have been missed. Only the nearest neighbours are listed, so longer bonds may be left out.", "The remaining notes are on the crystal's structure and ground state.", "The gap in r²SCAN is typically 20 to 30% too narrow, by our tests."], "structure": {"cell": {"a": 5.637, "c": 11.126}, "sites": [["Zn", "2a", 0, 0, 0], ["Ga", "4d", 0, 0.5, 0.25], ["Si", "2b", 0, 0, 0.5], ["As", "8i", 0.2435, 0.2435, 0.3781]], "relaxed_in": "r²SCAN", "starting_structure": "a calculated one from the Alexandria database"}, "values": {"host_band_gap_eV": 1.68, "stable_charges": [1, -1], "transition_levels": [{"charges": "+1/-1", "above_valence_band_eV": 0.86, "below_conduction_band_eV": 0.82}]}, "ground_state": {"method": "r²SCAN", "program": "our DFT code", "energy_above_hull_meV_per_atom": 1, "magnetic_order": "none"}, "notes_on_the_results": {"notes": ["VASP then ran HSE06 on three of the defect's structures and on the perfect cell, with the atoms held. Those are the states that were stable in r²SCAN or might become so, and the hybrid hasn't tested any other charge. The valence-band top is the perfect cell's highest level, moved by r²SCAN's step from its k-point to the true top, and the gap of 1.7 eV is HSE06's by our DFT code.", "As the Fermi level rises through the gap, the defect's charge goes from +1 to −1. (+1/−1) lies 0.86 eV above the valence-band top and 0.82 eV below the conduction-band bottom. It takes more than one electron at once (negative U), and there the charge 0 lies 0.81 eV higher by a hydrogen-like estimate.", "Counting from the valence-band top, the study from r²SCAN's energies, in the same gap, has (+1/−1) at 0.75 eV.", "At a charge of +1, it has 1 As at 1.54 Å and 1 Zn at 1.86 Å. At a charge of −1, it has 1 Si at 1.51 Å."]}, "run_times": {"this_property": ["Our DFT code, r²SCAN single point (8 atoms, 75 k-points): 11 s on 4 vCPUs (AMD EPYC).", "Our DFT code, HSE06 single point with band energies (8 atoms, 5×5×5 k-mesh, bands at 3 k-points): 82 s on 16 vCPUs (AMD EPYC).", "Our DFT code, r²SCAN single point with band energies (8 atoms, 5×5×5 k-mesh, bands at 4 k-points): 11 s on 4 vCPUs (AMD EPYC).", "Our DFT code, r²SCAN DFPT Γ-point phonons, permittivity and Born charges with their ground state (8 atoms, 147 k-points, 8×8×8 k-mesh for the density and further k-points of its own for the field's response): 42 s on 16 vCPUs (AMD EPYC).", "pydefect, finite-size charge corrections, 12 runs: 2 to 11 s each on 4 vCPUs, summing to 37 s.", "Its runs, timed or not, include those on the perfect crystal, and the semilocal search for the defect's structures."]}}